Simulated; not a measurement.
{"formula": "C13H10BrN3O3", "space_group": "P-1", "property": "electric field gradients and quadrupole couplings", "method": {"name": "r²SCAN+rVV10", "program": "dft", "known_error": "In our tests on 74 crystals, 83 quadrupole couplings of various elements lay typically 10% from the measured ones, and within 25% four times in five, though small ones can be far off."}, "notes": ["The gradients are for atoms at rest. Vzz is the tensor's principal value of largest size. A coupling is the size of eQVzz/h, for the isotope's tabulated quadrupole moment Q (Stone, IAEA, INDC(NDS)-0833, 2021). A site's number counts its element's sites in the structure's order.", "Our tests had no ²H, and no ¹⁴N in a molecule. Where water or a CH₃, NH₃ or NH₄ group turns, a measured coupling is an average, and can be far smaller.", "The remaining notes are on the crystal's structure and ground state.", "In a crystal of molecules, the gap in r²SCAN+rVV10 was typically 35 to 45% narrower than by G₀W₀ in our tests."], "caution": "Some of these results are doubtful; see the notes after them.", "structure": {"cell": {"a": 5.935, "b": 7.117, "c": 15.697, "alpha": 78.83, "beta": 80.92, "gamma": 65.12}, "sites": [["C", "2i", 0.0089, 0.2796, 0.455], ["C", "2i", 0.0089, 0.2105, 0.8795], ["C", "2i", 0.0444, 0.789, 0.4514], ["C", "2i", 0.0895, 0.0648, 0.6928], ["C", "2i", 0.1197, 0.4739, 0.8106], ["C", "2i", 0.1458, 0.1158, 0.6049], ["C", "2i", 0.1569, 0.8937, 0.2746], ["C", "2i", 0.2204, 0.9543, 0.1808], ["C", "2i", 0.2391, 0.3049, 0.9523], ["C", "2i", 0.2429, 0.4556, 0.8819], ["C", "2i", 0.2897, 0.7541, 0.4195], ["C", "2i", 0.3142, 0.3233, 0.3472], ["C", "2i", 0.3453, 0.8077, 0.3314], ["H", "2i", 0.128, 1.0023, 0.0565], ["H", "2i", 0.1152, 0.5875, 0.7528], ["H", "2i", 0.1815, 0.4797, 0.3248], ["H", "2i", 0.2368, -0.0073, 0.7365], ["H", "2i", 0.3368, 0.0823, 0.5792], ["H", "2i", 0.318, 0.2145, 0.306], ["H", "2i", 0.3315, 0.2797, 1.0105], ["H", "2i", 0.436, 0.6817, 0.4637], ["H", "2i", 0.4985, 0.3207, 0.3473], ["H", "2i", 0.5361, 0.7777, 0.3061], ["O", "2i", 0.1442, 0.649, 0.5986], ["O", "2i", 0.246, 0.2575, 0.4366], ["O", "2i", 0.3587, 0.0475, 0.159], ["N", "2i", 0.0019, 0.3521, 0.8097], ["N", "2i", 0.1156, 0.917, 0.1172], ["N", "2i", 0.122, 0.1818, 0.9513], ["Br", "2i", 0.4087, 0.6314, 0.88]], "relaxed_in": "r²SCAN+rVV10", "starting_structure": "a measured one from the Crystallography Open Database"}, "values": {"sites": {"C1": {"Vzz_1e21_V_per_m2": -3.31, "asymmetry": 0.95}, "C2": {"Vzz_1e21_V_per_m2": 1.78, "asymmetry": 0.62}, "C3": {"Vzz_1e21_V_per_m2": 2.36, "asymmetry": 0.66}, "C4": {"Vzz_1e21_V_per_m2": 3.03, "asymmetry": 0.14}, "C5": {"Vzz_1e21_V_per_m2": 3.64, "asymmetry": 0.57}, "C6": {"Vzz_1e21_V_per_m2": 3.26, "asymmetry": 0.11}, "C7": {"Vzz_1e21_V_per_m2": 2.38, "asymmetry": 0.66}, "C8": {"Vzz_1e21_V_per_m2": 3.49, "asymmetry": 0.68}, "C9": {"Vzz_1e21_V_per_m2": 3.44, "asymmetry": 0.62}, "C10": {"Vzz_1e21_V_per_m2": -2.97, "asymmetry": 0.77}, "C11": {"Vzz_1e21_V_per_m2": 3.37, "asymmetry": 0.09}, "C12": {"Vzz_1e21_V_per_m2": 5.21, "asymmetry": 0.11}, "C13": {"Vzz_1e21_V_per_m2": 3.02, "asymmetry": 0.13}, "H1": {"Vzz_1e21_V_per_m2": 2.54, "asymmetry": 0.23, "isotope": "2H", "quadrupole_coupling_size_MHz": 0.176, "highest_NQR_line_MHz": 0.142}, "H2": {"Vzz_1e21_V_per_m2": 2.64, "asymmetry": 0.06, "isotope": "2H", "quadrupole_coupling_size_MHz": 0.182, "highest_NQR_line_MHz": 0.14}, "H3": {"Vzz_1e21_V_per_m2": 2.71, "asymmetry": 0.08, "isotope": "2H", "quadrupole_coupling_size_MHz": 0.187, "highest_NQR_line_MHz": 0.144}, "H4": {"Vzz_1e21_V_per_m2": 2.81, "asymmetry": 0.07, "isotope": "2H", "quadrupole_coupling_size_MHz": 0.195, "highest_NQR_line_MHz": 0.149}, "H5": {"Vzz_1e21_V_per_m2": 2.86, "asymmetry": 0.05, "isotope": "2H", "quadrupole_coupling_size_MHz": 0.197, "highest_NQR_line_MHz": 0.151}, "H6": {"Vzz_1e21_V_per_m2": 2.68, "asymmetry": 0.08, "isotope": "2H", "quadrupole_coupling_size_MHz": 0.185, "highest_NQR_line_MHz": 0.143}, "H7": {"Vzz_1e21_V_per_m2": 2.74, "asymmetry": 0.05, "isotope": "2H", "quadrupole_coupling_size_MHz": 0.189, "highest_NQR_line_MHz": 0.144}, "H8": {"Vzz_1e21_V_per_m2": 2.83, "asymmetry": 0.04, "isotope": "2H", "quadrupole_coupling_size_MHz": 0.196, "highest_NQR_line_MHz": 0.149}, "H9": {"Vzz_1e21_V_per_m2": 2.73, "asymmetry": 0.09, "isotope": "2H", "quadrupole_coupling_size_MHz": 0.189, "highest_NQR_line_MHz": 0.146}, "H10": {"Vzz_1e21_V_per_m2": 2.86, "asymmetry": 0.06, "isotope": "2H", "quadrupole_coupling_size_MHz": 0.198, "highest_NQR_line_MHz": 0.151}, "O1": {"Vzz_1e21_V_per_m2": -14.7, "asymmetry": 0.03, "isotope": "17O", "quadrupole_coupling_size_MHz": 9.13, "highest_NQR_line_MHz": 2.74}, "O2": {"Vzz_1e21_V_per_m2": 15.4, "asymmetry": 0.33, "isotope": "17O", "quadrupole_coupling_size_MHz": 9.51, "highest_NQR_line_MHz": 2.79}, "O3": {"Vzz_1e21_V_per_m2": -16.0, "asymmetry": 0.08, "isotope": "17O", "quadrupole_coupling_size_MHz": 9.88, "highest_NQR_line_MHz": 2.96}, "N1": {"Vzz_1e21_V_per_m2": -9.36, "asymmetry": 0.1, "isotope": "14N", "quadrupole_coupling_size_MHz": 4.63, "highest_NQR_line_MHz": 3.58}, "N2": {"Vzz_1e21_V_per_m2": -6.42, "asymmetry": 0.57, "isotope": "14N", "quadrupole_coupling_size_MHz": 3.17, "highest_NQR_line_MHz": 2.83}, "N3": {"Vzz_1e21_V_per_m2": -8.01, "asymmetry": 0.01, "isotope": "14N", "quadrupole_coupling_size_MHz": 3.96, "highest_NQR_line_MHz": 2.98}, "Br": {"Vzz_1e21_V_per_m2": 78.1, "asymmetry": 0.05, "Vzz_axis": "towards a neighbouring C", "isotope": "79Br", "quadrupole_coupling_size_MHz": 583, "highest_NQR_line_MHz": 292}}}, "ground_state": {"method": "r²SCAN+rVV10", "program": "dft", "energy_above_hull_meV_per_atom": 274, "magnetic_order": "none"}, "notes_on_the_results": {"notes": ["By Löwdin's projections, Br's p orbital along the axis of Vzz holds 1.16 electrons, and the two across it 1.94 each on average. These counts move charge from anions to cations, so they compare only between sites with like neighbours, and to about 0.03 electron. In our tests such counts followed large changes of a gradient, but not always those of about 10%.", "Where the asymmetry is near 1, Vzz's sign and axis say little.", "The remaining notes are on the crystal's structure and ground state.", "Its volume ends 7% smaller than in the measured structure from which it began. The calculation leaves out thermal and zero-point expansion."]}, "run_times": {"this_property": ["r²SCAN+rVV10 single point with electric field gradients (60 atoms, 84 k-points): 17 s on 16 vCPUs (AMD EPYC).", "r²SCAN+rVV10 single point (60 atoms, 84 k-points): 41 s on 16 vCPUs (AMD EPYC).", "Together these used 15 vCPU-minutes."]}}